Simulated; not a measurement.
{"step": "Rh(C2H4)2(Cp)* + H* → Rh(C2H4)2* + CpH*", "abbreviations": {"CpH": "cyclopentadiene, C5H6", "Cp": "cyclopentadienyl, C5H5"}, "face": "Rh(211)", "about": "Part of a network of reactions for the thermal atomic layer deposition of Rh on itself. The slab was cut from the crystal at rev-vdW-DF2's lattice (a = 3.811 Å), and is 8.4 Å thick, with its lowest 50% of atoms held. It has (111) terraces three atoms wide, between (100) steps. In rev-vdW-DF2's tests of this slab with Cl, CO and an adatom, a finer k-mesh than the energies' moved an energy of adsorption by up to 0.02 eV (1.3%), a wider cell (where the site was the same) by 0.006 eV (0.4%), and more held layers by 0.03 eV (1.7%), where the percentages are of those energies' mean size. The clean slab has no moment in rev-vdW-DF2, but r²SCAN+rVV10 has a magnetic state that is 2 meV an atom lower, which isn't used.", "method": "Plane-wave PAW DFT in our DFT code. rev-vdW-DF2 made the structures and vibrations, from starts that learned potentials proposed, and r²SCAN+rVV10, optB88-vdW and RPBE are single points on those structures. optB88-vdW is close kin to rev-vdW-DF2, so their agreement shows little, and RPBE has no dispersion, so it binds large fragments too weakly. A star marks what is adsorbed. Each fragment is alone in its cell on a clean face, where a film that grows is crowded and rough. Energies are electronic, with no zero-point energy unless they say so. The slab is Rh120, with its lowest 60 atoms held, in a cell of 1.78 nm² by 25 Å, with a dipole correction. Its k-mesh is 2×2 shifted for structures and 2×2 shifted for energies, which are extrapolated from a Gaussian smearing of 0.2 eV. Each energy had a search for lower electronic states. rev-vdW-DF2's also tested for a magnet, and the other methods have spin only where it found one. Wavenumbers are with the slab held still, so by the reduced mass the stretch of a bond to one of its atoms is too low, by up to about half where that atom is much the lighter. Reactants and products are each at their lowest found, and apart, from runs that aren't among those timed here. For a metal complex that any cycle doses, a whole silane, H2, O2, O3 and N2O, that is only among the forms in which it lands from the gas. Atoms count as bonded within 1.22 times the sum of their covalent radii plus 0.1 Å, and hollows of different stacking aren't told apart.", "search": "The learned potential PET-MAD began 64 scans, and refined the lowest, which it also tried at 24 other places. Another learned potential climbed from 32 copies of the lowest tops. DFT tried 3 of the lowest paths, and a lower one may exist. Moves between sites and conformers are taken to be faster than the step. One calculator jumped between all these structures, which is the likely cause of any warning on its trajectory's energy.", "known_errors": ["Against 15 barriers of small molecules on Ru, Rh, Ir and NiAl, derived from measurements (three are those of functionals that match molecular beams, one of them RPBE), the mean absolute error was 0.41 eV (46% of the mean size) in rev-vdW-DF2, 0.50 (55%) in r²SCAN+rVV10, 0.35 (39%) in optB88-vdW and 0.16 (18%) in RPBE. On average rev-vdW-DF2 put the 7 from the gas 0.56 eV (77%) too low, the 5 splittings on the surface 0.29 eV (31%) too low and the 3 recombinations 0.28 eV (22%) too high. In rev-vdW-DF2, 29 differences between them of over 0.2 eV (0.87 on average) were 58% off, and 86% had the right sign. So rev-vdW-DF2 missed our pass mark (0.2 eV and 25%, with differences under 50% off and 85% right in sign). RPBE met it. Trends between faces are barely tested. No measured case had a halogen, a precursor or a large ligand, or was on Mo or a silicide.", "In all 26 whole reactions that were checked against tabulated enthalpies (of metal halides, carbonyls and RuO₄), all four methods put the way from the gaseous precursor to the film too far uphill, by a mean 1.6 to 1.9 eV a molecule (47% to 57% of the mean size). Their spread doesn't show this error, and how it's shared among the steps is unknown.", "A random 162 steps were searched again on PET-MAD alone, about three times as hard and from another seed. In rev-vdW-DF2 its top was over 0.1 eV lower (about 14% of a typical barrier) in 24, and that much higher in 11. Only 10 of the lower ones were converged saddles that lead to the products, and those were at most 0.5 eV lower.", "As a test of the program alone, VASP made r²SCAN+rVV10 single points on the same structures for 1099 steps of smaller fragments without spin. Its barriers differed from our DFT code's by a mean 0.004 eV (0.6% of their mean size), and by at most 0.03."], "outcome": "On the lowest proposed path DFT couldn't converge this step's saddle, so the barrier is only an estimate, which may be too high or too low. The top is no stationary point: DFT relaxed it with its reacting coordinates held where PET-MAD's path was highest, and with springs on any other bond within the adsorbate that was about to part. Its distances from the slab were held too, as a first relaxation slid away from that point or was otherwise unsound. ", "reaction_energy_eV": {"rev-vdW-DF2": -1.34, "r²SCAN+rVV10": -1.33, "optB88-vdW": -1.39, "RPBE": -1.87, "range": "0.54 eV, 36% of their mean size (0.06 eV without RPBE)", "signs": "agree"}, "in_rev-vdW-DF2": {"apart": {"Rh(C2H4)2(Cp)*": "Rh to 5 Rh; C to 1 Rh (×5)", "H*": "H to 2 Rh", "Rh(C2H4)2*": "Rh to 5 Rh; C to 2 Rh; H to 1 Rh", "CpH*": "C to 1 Rh (×4)"}, "at_the_top": {"bonds_to_the_slab_Å": {"Rh1–Rh(s)": [2.52, 2.62, 2.65, 2.89, 2.97], "C5–Rh(s)": [2.09], "C14–Rh(s)": [2.14], "C16–Rh(s)": [2.26], "C18–Rh(s)": [2.27], "C20–Rh(s)": [2.19], "C22–Rh(s)": [2.28], "H24–Rh(s)": [1.9]}, "own_bonds_Å": {"Rh1–C2": 2.1, "C2–C5": 1.48, "Rh1–C8": 2.18, "Rh1–C11": 2.16, "C8–C11": 1.4, "C14–C16": 1.46, "C16–C18": 1.42, "C18–C20": 1.46, "C14–C22": 1.49, "C20–C22": 1.51, "C22–H24": 1.25}, "bader_charge_e": -0.15, "bader_charges_e": {"Rh1": 0.23, "C2": -0.1, "C5": -0.11, "C8": -0.11, "C11": -0.09, "C14": -0.1, "C16": -0.09, "C18": -0.08, "C20": -0.09, "C22": -0.08}, "work_function_eV": {"clean": 5.14, "with_it": 4.42}, "d_band_centre_of_the_bonded_atoms_when_clean_eV": -1.8, "largest_move_of_a_slab_atom_Å": 0.2, "structure_Å": "Rh1 0.00 0.00 0.87; C2 1.10 -1.43 1.94; H3 0.21 -1.62 2.58; H4 1.89 -0.91 2.50; C5 1.57 -2.67 1.28; H6 2.44 -3.12 1.80; H7 0.78 -3.42 1.16; C8 -0.19 1.24 2.65; H9 -1.05 1.91 2.57; H10 -0.15 0.60 3.54; C11 0.99 1.57 1.96; H12 1.97 1.24 2.30; H13 1.00 2.54 1.42; C14 -5.27 -0.29 1.35; H15 -6.33 -0.05 1.42; C16 -4.25 0.63 1.84; H17 -4.49 1.63 2.22; C18 -3.12 -0.13 2.24; H19 -2.36 0.22 2.93; C20 -3.31 -1.56 1.96; H21 -2.88 -2.30 2.64; C22 -4.77 -1.68 1.58; H23 -5.42 -2.31 2.21; H24 -4.93 -2.44 0.60; Rh(s) -0.51 1.22 -1.39; Rh(s) 0.02 -1.43 -1.36; Rh(s) 1.94 0.32 -0.70; Rh(s) -2.70 0.76 0.20; Rh(s) -2.17 -1.88 0.12; Rh(s) 2.41 -2.34 -0.60; Rh(s) -4.67 -0.98 -0.59"}}, "notes": ["Whatever has over nine atoms other than H is in a wider cell than the rest. Each energy is taken against its own cell's clean slab."], "doubts": ["Some of these results are doubtful; see the notes after them."], "notes_on_the_results": {"doubts": ["Rh(C2H4)2(Cp)* has a ring that lies on the slab, and holds its Rh by only one carbon, so it's well on the way to splitting.", "Rh(C2H4)2* has a pose 0.15 eV lower in rev-vdW-DF2 that counts as broken, though its Rh–C distance is only 2.75 Å, so its energy depends on where a bond is taken to end."]}, "run_times": ["a search for a fragment's poses with the learned potential PET-MAD (143 atoms): 2,230 s on 16 vCPUs (AMD EPYC).", "a search for a step's saddles with the learned potential PET-MAD (144 atoms): 7,667 s on 16 vCPUs (AMD EPYC).", "rev-vdW-DF2 search for a saddle and its ends in our DFT code, with the learned potential PET-MAD choosing the steps, 2 runs (144 atoms): 3,728 to 11,954 s each on 16 vCPUs (AMD EPYC).", "rev-vdW-DF2 relaxation of a slab in our DFT code (120 atoms): 124 s on 16 vCPUs (AMD EPYC).", "rev-vdW-DF2 single point on a slab in our DFT code, with a search for lower electronic states, 3 runs (120 to 144 atoms): 351 to 1,088 s each on 16 vCPUs (Intel Xeon).", "r²SCAN+rVV10 single point on a slab in our DFT code, with a search for lower electronic states, 2 runs (120 to 144 atoms): 295 to 408 s each on 16 vCPUs (AMD EPYC).", "optB88-vdW single point on a slab in our DFT code, with a search for lower electronic states, 2 runs (120 to 144 atoms): 85 to 169 s each on 16 vCPUs (AMD EPYC, Intel Xeon).", "RPBE single point on a slab in our DFT code, with a search for lower electronic states, 2 runs (120 to 144 atoms): 84 to 174 s each on 16 vCPUs (AMD EPYC, Intel Xeon).", "searches for saddles and their ends with a learned potential, and not DFT (144 atoms): 54 s on one shared H100.", "rev-vdW-DF2 relaxation of a held top in our DFT code, with the learned potential PET-MAD choosing the steps (144 atoms): 660 s on 16 vCPUs (Intel Xeon).", "rev-vdW-DF2 force constants of an adsorbate by finite differences in our DFT code, 4 runs (144 atoms): 2,164 to 2,542 s each on 16 vCPUs (AMD EPYC, Intel Xeon)."]}